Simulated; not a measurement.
{"formula": "Mn2CoGaC", "space_group": "P4/mmm", "property": "Bader charges", "method": {"name": "r²SCAN, with Bader's analysis of the density", "program": "our DFT code", "known_error": "In our tests on over 100 crystals, our DFT code's and VASP's mean charges of an element differed by 0.01 e in the median, and by about 0.3 e at most, in perchlorates, where our DFT code's match a calculation with all the electrons."}, "notes": ["A Bader charge is not an oxidation state: in a salt it's usually smaller, and in an alloy it also counts how the atoms share the space.", "Our own script averages the atoms' charges, and gives any maximum of the density on a bond between two like atoms of a non-metal or metalloid to those atoms.", "Electrons between the atoms, as in an electride, count as an atom's unless the density has a maximum there.", "The remaining notes are on the crystal's structure and ground state.", "r²SCAN puts the magnetic metals Cr, Fe and Co too low in energy beside many of their compounds, so one that has been made can seem unstable, most of all where that element is among its competing phases.", "r²SCAN can give a metal moments that are too large, or that the real one lacks, and can choose the wrong order."], "caution": "The crystal's structure or ground state is in some doubt; see the notes after the results.", "structure": {"cell": {"a": 3.96, "c": 3.76}, "sites": [["Mn", "2e", 0, 0.5, 0.5], ["Co", "1a", 0, 0, 0], ["Ga", "1c", 0.5, 0.5, 0], ["C", "1b", 0, 0, 0.5]], "relaxed_in": "r²SCAN", "starting_structure": "a calculated one from the Alexandria database"}, "values": {"mean_charges_e": {"Mn": 0.78, "Co": 0.21, "Ga": -0.29, "C": -1.48}, "mean_basin_volumes_Å3": {"Mn": 10.7, "Co": 11.6, "Ga": 16.5, "C": 9.3}}, "ground_state": {"method": "r²SCAN", "program": "our DFT code", "energy_above_hull_meV_per_atom": 138, "magnetic_order": "ferromagnetic", "kind_of_order_is_decided_in_this_method": false}, "notes_on_the_results": {"notes": ["The remaining notes are on the crystal's structure and ground state.", "The magnetic order is undecided, since the lowest states are too close to rank with confidence."]}, "run_times": {"this_property": ["Our DFT code, r²SCAN single point with Bader charges (5 atoms, 1,568 k-points, spin-polarised): 52 s on 4 vCPUs (AMD EPYC)."]}}